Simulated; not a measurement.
{"step": "HCHO* → HCO* + H*", "covered_by": "C6H6*, 3 in the cell, or 1.7 a nm²", "abbreviations": {"C6H6": "benzene, C6H6"}, "face": "Mo(110)", "about": "Part of a network of reactions for the thermal atomic layer deposition of Mo on itself. The slab was cut from the crystal at rev-vdW-DF2's lattice (a = 3.149 Å), and is 6.7 Å thick, with its lowest 50% of atoms held. In rev-vdW-DF2's tests of this slab with Cl, CO and an adatom, a finer k-mesh than the energies' moved an energy of adsorption by up to 0.03 eV (1.5%), a wider cell (where the site was the same) by 0.02 eV (0.8%), and more held layers by 0.02 eV (0.9%), where the percentages are of those energies' mean size. ", "method": "Plane-wave PAW DFT in our DFT code. rev-vdW-DF2 made the structures and vibrations, from starts that learned potentials proposed, and r²SCAN+rVV10, optB88-vdW and RPBE are single points on those structures. optB88-vdW is close kin to rev-vdW-DF2, so their agreement shows little. RPBE has no dispersion, so it binds large fragments too weakly, to the slab and to each other. A star marks what is adsorbed. Energies are electronic, with no zero-point energy unless they say so. PET-MAD ran with D3 dispersion. The slab is Mo100, with its lowest 50 atoms held, in a cell of 1.75 nm² by 22.5 Å, with a dipole correction. Its k-mesh is 2×2 shifted for structures and 3×3 for energies, which are extrapolated from a Gaussian smearing of 0.2 eV. Each energy had a search for lower electronic states. rev-vdW-DF2's also tested for a magnet, and the other methods have spin only where it found one. In a bond or a structure the slab's atoms are marked (s) and the layer's (l), and z is from the slab's highest atom under the layer alone. Atoms count as bonded within 1.22 times the sum of their covalent radii plus 0.1 Å, and hollows of different stacking aren't told apart. Wavenumbers are with the slab held still, so by the reduced mass the stretch of a bond to one of its atoms is too low, by up to about half where that atom is much the lighter. The layer is held still too, so the stretch of a heavy atom's bond to one of its light atoms can be several times too low. The layer's copies are spectators, and whatever the equation names is added to them. Every structure has that same count, which stay whole on the slab but are arranged anew, and its energy is taken against the layer alone, as its own search arranged it, which needn't be the lowest way. What is added can squeeze the spectators into the rest of a small cell, which can cost more than on a wide face at this coverage. Only a metal atom that is added, bare or in a complex, may bond to spectators, and not if one of its ligands is their like. Any other bond to one counts as another species, and so as another step. Whether such a layer would form, or last at a process's temperature, isn't tested here. Each reactant and product is at its lowest found, in a cell of its own with the whole layer.", "the_layer_alone_in_rev-vdW-DF2": {"copies_by_their_bonds": {"C to 1 Mo (×3); C to 2 Mo (×2); C to 3 Mo": 3}}, "search": "The learned potential PET-MAD began 18 scans and 40 guesses with the bonds half made, tried tops in 64 further arrangements of the spectators, and refined the lowest. DFT tried 3 of its lowest paths, and a lower one may exist. Moves between sites, of the spectators too, are taken to be faster than the step.", "known_errors": ["Against 15 barriers of small molecules on Ru, Rh, Ir and NiAl, derived from measurements (three are those of functionals that match molecular beams, one of them RPBE), the mean absolute error was 0.41 eV (46% of the mean size) in rev-vdW-DF2, 0.50 (55%) in r²SCAN+rVV10, 0.35 (39%) in optB88-vdW and 0.16 (18%) in RPBE. On average rev-vdW-DF2 put the 7 from the gas 0.56 eV (77%) too low, the 5 splittings on the surface 0.29 eV (31%) too low and the 3 recombinations 0.28 eV (22%) too high. In rev-vdW-DF2, 29 differences between them of over 0.2 eV (0.87 on average) were 58% off, and 86% had the right sign. So rev-vdW-DF2 missed our pass mark (0.2 eV and 25%, with differences under 50% off and 85% right in sign). RPBE met it. Trends between faces are barely tested. No measured case had a halogen, a precursor or a large ligand, or was on Mo or a silicide.", "That check is of clean faces. Among spectators only two values were checked, water's binding among O on Ru and CO's barrier to burning among O on Rh (with 0.44 of a layer, against the measured 0.5), and the mean absolute error was 0.18 eV (20% of the mean size) in rev-vdW-DF2, 0.33 (37%) in r²SCAN+rVV10, 0.18 (21%) in optB88-vdW and 0.27 (30%) in RPBE. These are too few for a pass.", "A lower arrangement may exist. A fragment that is no step's reactant has seldom had such a start.", "Of 161 random states and tops on covered faces, a search twice as long from another seed found one lower by over 0.1 eV for 29 (18%), by 1.12 eV at most, and only a higher one for 25. It found one for 1 of the 2 that had none.", "In 14 random cases with no spin in the narrower cells, VASP's r²SCAN+rVV10 gave the saddles' heights over their two ends within 0.008 eV of this program's on average (1.0% of their mean size), and 0.04 eV at worst."], "outcome": "The top is a saddle that was converged on DFT's forces, with a negative curvature along its mode. DFT relaxations from its two sides gave the structures before and after it. Those could stop at 0.05 eV/Å, so either may be a shelf and no true minimum.", "top_above_the_reactants_eV": {"covered": {"rev-vdW-DF2": 0.39, "r²SCAN+rVV10": 0.41, "optB88-vdW": 0.41, "RPBE": 0.39, "range": "0.02 eV, 5% of their mean size (0.02 eV without RPBE)"}, "clean": {"rev-vdW-DF2": 0.41, "r²SCAN+rVV10": 0.43, "optB88-vdW": 0.43, "RPBE": 0.42}}, "top_above_the_free_molecule_eV": {"covered": {"rev-vdW-DF2": -2.01, "r²SCAN+rVV10": -2.27, "optB88-vdW": -1.93, "RPBE": -1.03, "range": "1.24 eV, 69% of their mean size (0.34 eV without RPBE)", "signs": "agree"}, "clean": {"rev-vdW-DF2": -1.98, "r²SCAN+rVV10": -2.25, "optB88-vdW": -1.9, "RPBE": -1.15}}, "top_above_the_products_eV": {"covered": {"rev-vdW-DF2": 0.88, "r²SCAN+rVV10": 0.94, "optB88-vdW": 0.88, "RPBE": 0.81, "range": "0.13 eV, 15% of their mean size (0.06 eV without RPBE)"}, "clean": {"rev-vdW-DF2": 0.87, "r²SCAN+rVV10": 0.93, "optB88-vdW": 0.88, "RPBE": 0.84}}, "reaction_energy_eV": {"covered": {"rev-vdW-DF2": -0.49, "r²SCAN+rVV10": -0.53, "optB88-vdW": -0.47, "RPBE": -0.42, "range": "0.11 eV, 23% of their mean size (0.06 eV without RPBE)", "signs": "agree"}, "clean": {"rev-vdW-DF2": -0.46, "r²SCAN+rVV10": -0.49, "optB88-vdW": -0.44, "RPBE": -0.42}}, "rise_of_the_top_from_the_clean_face_eV": {"rev-vdW-DF2": -0.03, "r²SCAN+rVV10": -0.02, "optB88-vdW": -0.03, "RPBE": 0.12, "range": "0.15 eV, of values near zero (0.01 eV without RPBE)", "signs": "too near zero to tell"}, "rates": {"about": "By transition-state theory, at kT/h over the highest in free energy of the top and the two sides, with no tunnelling, diffusion or count of equivalent paths. Where two fragments meet, a constant is per site, and is to be multiplied by both coverages. The adsorbate's atoms vibrate harmonically on a rigid slab, with imaginary modes and those under 50 cm⁻¹ raised to that, which understates the entropy of what is loosely bound. They leave out the layer's own vibrations and the entropy of its arrangements.", "°C": [200, 300, 400], "forward": {"rev-vdW-DF2_zero_point_change_to_the_top_eV": -0.12, "rev-vdW-DF2_prefactor_over_the_top_at_300_°C_per_s": "9.5e+12", "log10_rate_constant_per_s": {"rev-vdW-DF2": [10.1, 10.7, 11.1], "r²SCAN+rVV10": [9.9, 10.5, 10.9], "optB88-vdW": [9.8, 10.4, 10.9], "RPBE": [10.0, 10.6, 11.0], "range": [0.3, 0.3, 0.2], "range_without_RPBE": [0.3, 0.3, 0.2]}}, "backward": {"rev-vdW-DF2_zero_point_change_to_the_top_eV": -0.01, "rev-vdW-DF2_prefactor_over_the_top_at_300_°C_per_s": "1.3e+13", "log10_rate_constant_per_s": {"rev-vdW-DF2": [3.8, 5.4, 6.6], "r²SCAN+rVV10": [3.1, 4.9, 6.2], "optB88-vdW": [3.7, 5.4, 6.6], "RPBE": [4.5, 6.0, 7.1], "range": [1.4, 1.1, 0.9], "range_without_RPBE": [0.7, 0.5, 0.4]}}, "from_the_gas": {"about": "Of an ideal gas that is trapped at every collision, and then either leaves or takes this step, on 15 sites a nm². It assumes a free way to where the path begins, which may be a ready hole in the layer, so the real chance may be orders of magnitude lower.", "collisions_per_site_and_s_at_10_Pa": [15000.0, 13000.0, 12000.0], "log10_chance_per_collision_if_the_way_in_is_free": {"rev-vdW-DF2": [0.0, 0.0, 0.0], "r²SCAN+rVV10": [0.0, 0.0, 0.0], "optB88-vdW": [0.0, 0.0, 0.0], "RPBE": [0.0, 0.0, 0.0], "range": [0.0, 0.0, 0.0], "range_without_RPBE": [0.0, 0.0, 0.0]}}}, "in_rev-vdW-DF2": {"apart": {"HCHO*": "C to 3 Mo; H to 1 Mo; O to 2 Mo", "HCO*": "C to 3 Mo; O to 2 Mo", "H*": "H to 3 Mo"}, "along_the_path": {"before": {"eV_against_the_top_on_the_structures_mesh": -0.38, "parting_C1–H2_Å": 1.15, "bonded": "C to 3 Mo; H to 1 Mo; O to 2 Mo"}, "top": {"eV_against_the_top_on_the_structures_mesh": 0.0, "parting_C1–H2_Å": 1.59, "bonded": "C to 3 Mo; H to 1 Mo; O to 2 Mo"}, "after": {"eV_against_the_top_on_the_structures_mesh": -0.84, "parting_C1–H2_Å": 3.21, "bonded": "C to 3 Mo; H to 3 Mo; O to 2 Mo"}}, "at_the_top": {"bonds_to_the_slab_Å": {"C1–Mo(s)": [2.13, 2.4, 2.66], "H2–Mo(s)": [1.8], "O4–Mo(s)": [2.17, 2.18]}, "own_bonds_Å": {"C1–H3": 1.1, "C1–O4": 1.39}, "bader_charge_e": -1.18, "bader_charges_e": {"C1": 0.04, "H2": -0.17, "H3": 0.04, "O4": -1.09}, "work_function_eV": {"the_layer_alone": 3.73, "with_it": 3.74}, "wavenumbers_cm-1": "964i 164 230 296 386 504 642 825 962 1195 1632 2918", "to_the_nearest_spectators_Å": ["O4–H(l) 2.71", "O4–H(l) 2.92", "H2–H(l) 3.36"], "structure_Å": "C1 0.00 0.00 1.51; H2 0.24 1.57 1.60; H3 0.46 -0.35 2.45; O4 -1.39 -0.04 1.57; Mo(s) -1.11 -1.38 -0.11; Mo(s) 1.58 -1.41 -0.10; Mo(s) 0.76 1.19 -0.09; Mo(s) -2.12 1.16 -0.10; H(l) -1.47 -2.58 2.54; H(l) -3.89 1.07 2.58; H(l) 0.05 4.81 2.48"}}, "notes": ["Some of the clean face's values are from a cell of another width."], "doubts": ["The barrier to getting through the layer from the gas has no estimate here, and may be what limits this step."], "run_times": ["a search for a fragment's layers with the learned potential PET-MAD (172 atoms): 2,164 s on 16 vCPUs (Intel Xeon).", "anneals by molecular dynamics, and relaxations with a learned potential, and not DFT (136 atoms): 90 s on one shared H100.", "relaxations with a learned potential, and not DFT (136 atoms): 2 s on one shared H100.", "rev-vdW-DF2 relaxation of a slab in our DFT code, 4 runs (136 atoms): 226 to 452 s each on 16 vCPUs (AMD EPYC).", "rev-vdW-DF2 single point on a slab in our DFT code, with a search for lower electronic states, 4 runs (136 to 140 atoms): 117 to 1,660 s each on 16 vCPUs (AMD EPYC, Intel Xeon).", "a search for a fragment's poses with the learned potential PET-MAD (104 atoms): 108 s on 16 vCPUs (AMD EPYC).", "a search for a step's saddles with the learned potential PET-MAD, 2 runs (104 to 140 atoms): 642 to 1,350 s each on 16 vCPUs (AMD EPYC, Intel Xeon).", "a search for a fragment's poses among spectators with the learned potential PET-MAD (140 atoms): 466 s on 16 vCPUs (Intel Xeon).", "rev-vdW-DF2 search for a saddle and its ends in our DFT code, with the learned potential PET-MAD choosing the steps (140 atoms): 3,856 s on 16 vCPUs (Intel Xeon).", "r²SCAN+rVV10 single point on a slab in our DFT code, with a search for lower electronic states, 2 runs (136 to 140 atoms): 258 to 401 s each on 16 vCPUs (AMD EPYC, Intel Xeon).", "optB88-vdW single point on a slab in our DFT code, with a search for lower electronic states, 2 runs (136 to 140 atoms): 295 to 362 s each on 16 vCPUs (Intel Xeon).", "RPBE single point on a slab in our DFT code, with a search for lower electronic states, 2 runs (136 to 140 atoms): 91 to 127 s each on 16 vCPUs (AMD EPYC, Intel Xeon).", "rev-vdW-DF2 force constants of an adsorbate by finite differences in our DFT code (140 atoms): 2,955 s on 16 vCPUs (Intel Xeon)."]}